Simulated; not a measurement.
{"formula": "NbV2Pd6", "space_group": "C2/m", "property": "plasma frequency and Fermi velocity", "method": {"name": "r²SCAN", "program": "The DFT code and BoltzTraP2 26.3.1", "known_error": "In our tests on 28 metals, its plasma frequencies missed the measured ones by 13% in the median and were mostly too high, most of all in the magnets Fe and FeSn, at 1.7 and 2.6 times the measured."}, "notes": ["BoltzTraP2 interpolated the bands from 1706 irreducible k-points. The sums over the Fermi surface are at 300 K, without spin–orbit coupling. The plasma frequency is Drude's, unscreened. All electrons are taken to have one mean free path λ, which isn't calculated. Correlations that make electrons heavier are left out.", "These are the figures of the magnetic order that is given, and can change much with that order.", "The remaining notes are on the crystal's structure and ground state.", "r²SCAN can give a metal moments that are too large, or that the real one lacks, and can choose the wrong order."], "structure": {"cell": {"a": 4.786, "b": 13.797, "c": 4.734, "beta": 119.4}, "sites": [["Nb", "2a", 0, 0, 0], ["V", "4h", 0, 0.1683, 0.5], ["Pd", "4i", 0.3227, 0, 0.6621], ["Pd", "8j", 0.1653, 0.333, 0.8353]], "relaxed_in": "r²SCAN", "starting_structure": "a calculated one from the Alexandria database"}, "values": {"plasma_frequency_eV": 2.08, "rms_fermi_velocity_1e5_m_per_s": 2.59, "resistivity_times_mean_free_path_1e-16_ohm_m2": 32.1, "lowest_plasma_frequency_eV": 1.39, "highest_plasma_frequency_eV": 2.47, "resistivity_times_mean_free_path_along_best_axis_1e-16_ohm_m2": 23.3, "resistivity_times_mean_free_path_along_worst_axis_1e-16_ohm_m2": 65.6}, "ground_state": {"method": "r²SCAN", "program": "dft", "energy_above_hull_meV_per_atom": 63, "magnetic_order": "antiferromagnetic"}, "notes_on_the_results": {"notes": ["The plasma frequency is 2.47 eV at 8° from [101], 2.23 at 7° from [10−1] and 1.39 along b, with a root mean square of 2.08. On their own k-mesh, these sums have 0.38 states per eV and atom at the Fermi level.", "The resistivity times λ is 23.3 × 10⁻¹⁶ Ω m² at 19° from the normal to the ab plane, 28.2 at 19° from a and 65.6 along b, with a harmonic mean of 32.1."]}, "run_times": {"this_property": ["r²SCAN single point with band energies, 17 runs (18 atoms, 324 k-points, spin-polarised): from 52 s (bands at 160 k-points) to 4.1 min (bands at 284 k-points) on 16 vCPUs, summing to 31 min.", "BoltzTraP2, band interpolation and Boltzmann transport, 4 runs (18 atoms, 22 bands): from 4 s (98 irreducible k-points) to 15 s (1,706 irreducible k-points) on 4 vCPUs (Intel Xeon), summing to 29 s.", "Together these used 8.2 vCPU-hours."]}}